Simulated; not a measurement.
{"material": "amorphous SiO₂/largely crystalline HfO₂ with an oxide layer of 75% Ti and 25% Nb", "family": "dipole layers between amorphous silica and largely crystalline hafnia", "design": {"dopant": "Ti", "codopant": "Nb", "share": 25}, "added_cations_1e14_per_cm2": {"Nb": 1.81, "Ti": 5.44}, "method": "Learned potentials made this structure. NEP89 quenched the two films, and PET-MAD relaxed them, and then, with every mass set to 25 u, melted the middle of the stack at 5000 K, held it at 3200 K for 4.5 ps, cooled it to 1400 K in 9 ps and then to 100 K, and relaxed it. r²SCAN at 500 eV (PAW, Γ point, dipole correction) then relaxed it for up to 12 steps, towards 0.12 eV/Å. Atoms tagged 0 stayed where the potentials put them, and those tagged 2 moved as one body. The undoped stacks' and crystalline oxides' values were calculated beforehand in the DFT code, with the same PAW files. A threshold shift is the vacuum step of a blank, which is the same stack with a layer of HfO₂, less this stack's.", "check_against_measurements": "This method missed its check: for six elements, differences between mean shifts were 0.32 V off, where 0.25 was allowed and predicting no change gives 0.44. That supports a large change's direction, and not its size. The other quantities are unchecked. No measured shift was compared for Nb. Measured with Ti alone, in other stacks: about +0.25 V for 1 nm of its oxide (Maeng et al., Applied Physics Letters 96, 082905, 2010).", "limits": "There is no silicon channel, gate metal or fixed charge, and the layer was put at the interface by hand. The potentials have no explicit long-range electrostatics. PET-MAD's energies favour large dipoles more than r²SCAN's do, so it probably exaggerates differences between layers. The slab's free faces can set its gap. The melt's height is fixed by an assumed volume for each oxide, which the added thickness mostly repeats.", "note": "This is one small glass. Its step scatters from glass to glass by 0.6 to 1.2 V, depending on the layer, so only the mean of many is a prediction. A state's shares are as the DFT code divides it among the atoms, and another division would give other shares.", "zero_of_the_shifts": "The blank only adds HfO₂ to HfO₂, which should shift nothing, yet its vacuum step lies 0.26 ± 0.05 V from that of the stack with no layer, for an unknown cause. So the zero of these shifts is unsure by about that much, and those from the blank were mostly more negative than the measured ones. This layer's mean shift is negative from the blank and positive from the stack with no layer, so the calculation doesn't show which way it moves a threshold.", "threshold_shift_of_all_cells_V": {"mean": -0.107, "standard_error": 0.066, "cells": 125, "mean_from_the_stack_with_no_layer": 0.155}, "r2SCAN": {"vacuum_step_hafnia_less_silica_eV": -2.959, "slab_gap_eV": 2.118, "highest_filled_state_shares": {"O": 0.95, "Si": 0.05, "Hf": 0.01, "Nb": 0.0, "Ti": 0.0}, "lowest_empty_state_shares": {"O": 0.21, "Si": 0.0, "Hf": 0.04, "Nb": 0.06, "Ti": 0.69}, "threshold_shift_V": 1.337, "largest_force_left_eV_per_angstrom": 0.068, "dopants": {"Nb": {"effective_coordination_number": 4.25, "oxygen_bond_angstrom": 1.894, "share_of_its_oxygens_on_Si": 0.12, "share_of_its_oxygens_on_Hf": 0.75}, "Ti": {"effective_coordination_number": 4.4, "oxygen_bond_angstrom": 1.892, "share_of_its_oxygens_on_Si": 0.17, "share_of_its_oxygens_on_Hf": 0.74}}, "Si_O_Si_bridges": 44, "oxygens_on_one_Si": 9, "O_O_bonds": 0}, "structure_from_the_learned_potentials": {"cell_angstrom": [10.5, 10.5, 29.0], "elements": "O Si O Si O O O Si Si Si Si O O O O O O O Si O O O O O O O O Si Si O O O Si Si Si Si O O O O O Si O Si Si O O Si O O O Si Si Si O O Si O O O O O O O O O O Si Si O O Si O O O O Hf O Hf O Hf O O O O O O O Hf O O O O Hf O Hf Hf Hf Hf Hf O O O O O O O O Hf Hf O O O O O O O O Hf Hf O O Hf O Hf O O Hf O Hf O Hf O O Hf O Hf O Hf Hf O Hf O O O Nb O O O O O O Ti O Nb O O Ti O O Ti Ti Ti O O O Ti O O", "tags": "1110001101110111100011001101110100101100111100011110000000010000010000011221121111111212211212212211222212111121112221121222222221121121221211221111111111111111111111111", "positions_angstrom": [[9.73, 7.629, 14.596], [4.786, 4.294, 12.791], [5.964, 2.952, 9.087], [8.991, 2.382, 6.326], [5.299, 9.043, 7.226], [9.316, 6.219, 5.24], [2.277, 4.809, 18.155], [8.8, 0.504, 13.396], [4.609, 7.704, 7.808], [2.272, 3.242, 11.153], [6.747, 3.754, 10.31], [2.074, 10.006, 10.356], [9.418, 9.768, 7.588], [9.798, 0.353, 14.702], [7.196, 5.206, 9.716], [2.397, 7.379, 10.442], [4.11, 5.434, 9.509], [3.86, 3.095, 8.114], [1.38, 1.75, 6.685], [6.755, 5.609, 5.233], [3.306, 3.933, 12.184], [4.725, 7.868, 9.396], [10.026, 8.776, 5.239], [5.055, 3.831, 5.974], [0.247, 5.602, 12.444], [7.82, 2.409, 10.311], [8.08, 2.36, 7.68], [3.923, 6.819, 10.334], [9.491, 5.875, 11.422], [8.624, 4.567, 11.908], [10.437, 7.407, 7.438], [4.39, 0.701, 14.955], [5.292, 5.45, 5.906], [2.692, 6.386, 6.257], [2.61, 0.765, 9.447], [8.342, 5.941, 8.866], [4.548, 6.687, 11.788], [9.691, 5.748, 9.806], [0.071, 2.704, 6.599], [8.96, 0.892, 5.622], [2.014, 4.098, 9.785], [2.195, 8.723, 11.387], [8.006, 2.299, 15.796], [9.79, 8.74, 11.49], [9.948, 10.167, 6.09], [8.339, 5.241, 7.425], [8.464, 3.611, 5.407], [7.145, 1.839, 8.877], [8.931, 7.372, 11.725], [3.302, 8.62, 12.556], [5.826, 4.138, 11.543], [4.161, 2.634, 6.592], [5.199, 0.071, 7.74], [8.218, 5.172, 5.806], [0.951, 0.298, 6.087], [2.693, 2.35, 5.92], [10.4, 7.28, 5.807], [2.547, 5.174, 7.35], [3.906, 0.121, 8.719], [10.079, 8.876, 9.892], [8.208, 7.57, 8.707], [5.4, 6.366, 7.273], [3.919, 6.022, 5.223], [6.625, 0.3, 8.448], [1.715, 1.569, 8.249], [2.909, 1.853, 10.607], [4.995, 1.237, 6.614], [9.597, 8.398, 8.438], [3.162, 4.442, 8.678], [3.12, 7.67, 7.151], [1.366, 6.71, 5.406], [3.906, 7.096, 13.304], [4.769, 7.314, 17.68], [1.821, 9.689, 23.773], [1.822, 6.191, 23.777], [7.868, 6.488, 16.6], [1.343, 2.973, 18.121], [1.819, 2.689, 23.773], [6.151, 1.734, 14.751], [0.034, 6.18, 19.958], [0.608, 6.258, 14.371], [0.469, 6.421, 16.463], [9.001, 2.076, 13.007], [2.788, 6.218, 20.174], [5.432, 2.366, 16.553], [4.226, 4.442, 21.763], [8.002, 6.022, 19.69], [9.475, 4.447, 21.762], [2.971, 7.94, 23.348], [10.115, 8.06, 18.115], [8.052, 9.78, 19.999], [9.479, 7.939, 21.764], [7.194, 8.052, 18.583], [2.968, 0.94, 23.346], [6.746, 0.942, 21.96], [9.129, 4.333, 19.626], [0.385, 9.689, 22.243], [5.636, 6.191, 22.248], [6.596, 6.066, 18.186], [8.955, 7.903, 19.739], [9.472, 0.946, 21.76], [1.501, 4.442, 21.959], [9.512, 9.693, 23.711], [9.51, 2.694, 23.713], [5.267, 4.474, 18.233], [9.514, 6.191, 23.719], [2.433, 6.736, 14.022], [0.752, 8.59, 12.15], [1.265, 9.585, 18.488], [3.611, 1.041, 19.83], [6.75, 4.443, 21.957], [10.14, 0.311, 17.935], [0.065, 2.627, 19.892], [2.168, 7.746, 18.27], [4.222, 0.941, 21.763], [7.073, 6.191, 23.776], [4.263, 9.692, 23.721], [0.868, 3.02, 11.951], [6.36, 2.662, 18.423], [8.217, 0.942, 23.345], [10.319, 2.371, 16.7], [4.263, 6.189, 23.716], [8.222, 7.94, 23.347], [1.506, 7.941, 21.957], [2.968, 4.439, 23.347], [7.069, 2.693, 23.774], [6.753, 7.94, 21.959], [5.632, 2.692, 22.247], [7.072, 9.69, 23.774], [3.842, 7.789, 19.674], [7.581, 0.913, 18.12], [5.634, 9.69, 22.248], [2.154, 0.974, 18.259], [0.117, 9.7, 20.151], [0.383, 2.692, 22.244], [10.274, 4.46, 17.955], [8.22, 4.442, 23.347], [1.497, 0.94, 21.956], [9.15, 0.948, 19.643], [0.385, 6.192, 22.247], [5.255, 2.666, 20.137], [3.851, 4.595, 19.69], [4.228, 7.947, 21.766], [4.259, 2.691, 23.715], [5.38, 9.568, 20.027], [3.757, 1.242, 16.607], [5.35, 6.289, 20.056], [3.057, 9.715, 16.69], [7.278, 0.345, 13.903], [7.776, 4.134, 17.815], [7.978, 2.667, 19.883], [2.809, 9.63, 19.873], [9.895, 3.604, 12.842], [4.645, 5.562, 13.784], [4.523, 8.587, 16.259], [8.531, 9.399, 16.429], [2.726, 2.872, 19.745], [9.087, 0.616, 16.354], [9.959, 4.355, 14.71], [9.074, 10.023, 12.145], [9.206, 7.668, 16.326], [6.608, 9.782, 18.67], [9.179, 3.683, 16.331], [4.85, 0.924, 18.313], [5.39, 3.094, 13.711], [2.612, 2.647, 16.464], [1.061, 6.238, 18.268], [4.732, 7.944, 14.554], [5.914, 9.609, 16.789]]}, "structure_after_r2SCAN": {"cell_angstrom": [10.5, 10.5, 29.0], "elements": "O Si O Si O O O Si Si Si Si O O O O O O O Si O O O O O O O O Si Si O O O Si Si Si Si O O O O O Si O Si Si O O Si O O O Si Si Si O O Si O O O O O O O O O O Si Si O O Si O O O O Hf O Hf O Hf O O O O O O O Hf O O O O Hf O Hf Hf Hf Hf Hf O O O O O O O O Hf Hf O O O O O O O O Hf Hf O O Hf O Hf O O Hf O Hf O Hf O O Hf O Hf O Hf Hf O Hf O O O Nb O O O O O O Ti O Nb O O Ti O O Ti Ti Ti O O O Ti O O", "tags": "1110001101110111100011001101110100101100111100011110000000010000010000011221121111111212211212212211222212111121112221121222222221121121221211221111111111111111111111111", "positions_angstrom": [[9.866, 7.355, 14.509], [4.778, 4.175, 12.761], [5.975, 2.962, 9.029], [8.991, 2.382, 6.326], [5.299, 9.043, 7.226], [9.316, 6.219, 5.24], [2.394, 4.451, 18.028], [8.82, 0.337, 13.318], [4.609, 7.704, 7.808], [2.27, 3.187, 11.12], [6.736, 3.735, 10.268], [2.104, 9.972, 10.359], [9.418, 9.768, 7.588], [9.846, 0.136, 14.595], [7.203, 5.205, 9.739], [2.446, 7.324, 10.449], [4.142, 5.397, 9.508], [3.86, 3.095, 8.114], [1.38, 1.75, 6.685], [6.755, 5.609, 5.233], [3.269, 3.863, 12.198], [4.754, 7.853, 9.395], [10.026, 8.776, 5.239], [5.055, 3.831, 5.974], [0.337, 5.462, 12.356], [7.796, 2.386, 10.308], [8.08, 2.36, 7.68], [3.974, 6.785, 10.314], [9.545, 5.78, 11.39], [8.646, 4.509, 11.916], [10.437, 7.407, 7.438], [4.457, 0.439, 14.792], [5.292, 5.45, 5.906], [2.692, 6.386, 6.257], [2.606, 0.742, 9.431], [8.342, 5.941, 8.866], [4.64, 6.638, 11.747], [9.703, 5.682, 9.775], [0.071, 2.704, 6.599], [8.96, 0.892, 5.622], [2.016, 4.087, 9.79], [2.25, 8.682, 11.374], [8.054, 2.054, 15.678], [9.867, 8.636, 11.456], [9.948, 10.167, 6.09], [8.339, 5.241, 7.425], [8.464, 3.611, 5.407], [7.145, 1.832, 8.858], [9.013, 7.276, 11.723], [3.365, 8.554, 12.537], [5.812, 4.054, 11.52], [4.161, 2.634, 6.592], [5.199, 0.071, 7.74], [8.218, 5.172, 5.806], [0.951, 0.298, 6.087], [2.693, 2.35, 5.92], [10.4, 7.28, 5.807], [2.547, 5.174, 7.35], [3.906, 0.121, 8.719], [10.16, 8.8, 9.874], [8.208, 7.57, 8.707], [5.4, 6.366, 7.273], [3.919, 6.022, 5.223], [6.625, 0.3, 8.448], [1.715, 1.569, 8.249], [2.938, 1.819, 10.591], [4.995, 1.237, 6.614], [9.597, 8.398, 8.438], [3.162, 4.442, 8.678], [3.12, 7.67, 7.151], [1.366, 6.71, 5.406], [3.985, 7.012, 13.234], [4.872, 6.916, 17.555], [1.924, 9.316, 23.63], [1.925, 5.818, 23.635], [7.992, 6.106, 16.475], [1.44, 2.62, 17.989], [1.922, 2.316, 23.631], [6.175, 1.535, 14.599], [0.139, 5.843, 19.837], [0.751, 6.01, 14.272], [0.595, 6.075, 16.347], [8.948, 1.922, 12.965], [2.902, 5.851, 20.064], [5.513, 2.024, 16.438], [4.329, 4.069, 21.621], [8.107, 5.665, 19.572], [9.579, 4.074, 21.62], [3.075, 7.567, 23.206], [10.212, 7.706, 17.976], [8.159, 9.424, 19.864], [9.582, 7.566, 21.621], [7.31, 7.69, 18.441], [3.072, 0.567, 23.203], [6.85, 0.569, 21.818], [9.225, 3.968, 19.499], [0.489, 9.316, 22.101], [5.74, 5.818, 22.105], [6.708, 5.702, 18.056], [9.063, 7.542, 19.602], [9.576, 0.573, 21.618], [1.604, 4.069, 21.816], [9.615, 9.32, 23.569], [9.613, 2.321, 23.571], [5.381, 4.107, 18.106], [9.617, 5.818, 23.577], [2.533, 6.685, 14.03], [0.816, 8.529, 12.146], [1.379, 9.216, 18.334], [3.693, 0.676, 19.691], [6.854, 4.07, 21.815], [10.235, -0.067, 17.782], [0.165, 2.262, 19.769], [2.283, 7.376, 18.132], [4.325, 0.568, 21.621], [7.176, 5.818, 23.634], [4.366, 9.319, 23.579], [0.859, 2.881, 11.888], [6.456, 2.307, 18.29], [8.321, 0.569, 23.203], [10.341, 2.05, 16.635], [4.366, 5.816, 23.574], [8.325, 7.567, 23.205], [1.609, 7.568, 21.815], [3.072, 4.066, 23.205], [7.173, 2.32, 23.632], [6.856, 7.567, 21.817], [5.736, 2.319, 22.105], [7.175, 9.317, 23.631], [3.935, 7.414, 19.539], [7.684, 0.554, 17.968], [5.737, 9.317, 22.106], [2.225, 0.622, 18.158], [0.226, 9.334, 20.007], [0.486, 2.319, 22.102], [10.394, 4.144, 17.851], [8.323, 4.069, 23.204], [1.6, 0.568, 21.814], [9.268, 0.582, 19.495], [0.488, 5.819, 22.105], [5.36, 2.295, 20.005], [3.951, 4.231, 19.55], [4.331, 7.574, 21.624], [4.363, 2.318, 23.573], [5.486, 9.204, 19.886], [3.835, 0.886, 16.461], [5.459, 5.922, 19.924], [3.127, 9.391, 16.567], [7.325, 0.1, 13.866], [7.883, 3.796, 17.728], [8.082, 2.291, 19.75], [2.911, 9.256, 19.734], [9.876, 3.433, 12.754], [4.669, 5.45, 13.735], [4.575, 8.213, 16.164], [8.598, 9.064, 16.295], [2.823, 2.519, 19.617], [9.13, 0.309, 16.246], [10.054, 4.09, 14.616], [9.104, 9.921, 12.039], [9.282, 7.352, 16.21], [6.72, 9.418, 18.539], [9.241, 3.39, 16.207], [4.925, 0.582, 18.179], [5.359, 2.95, 13.669], [2.674, 2.285, 16.33], [1.148, 5.864, 18.119], [4.911, 7.811, 14.423], [5.937, 9.256, 16.707]]}, "run_times": ["melt and quench of 2 cells with the learned potential PET-MAD, 64 runs (169 atoms): 2,472 to 5,498 s each on 4 vCPUs (AMD EPYC, Intel Xeon).", "r²SCAN relaxation, 127 runs (169 atoms): 113 to 826 s each on 16 vCPUs (AMD EPYC, Intel Xeon).", "HSE06 single point, 4 runs (169 atoms): 507 to 950 s each on 16 vCPUs (AMD EPYC, Intel Xeon)."]}